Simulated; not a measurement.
{"formula": "Y2Ru3Al", "space_group": "R-3m", "property": "magnetocrystalline anisotropy and orbital moments", "method": {"name": "r²SCAN with spin–orbit coupling, in the projected form, by second variation, summed by tetrahedra, without the spins' canting", "program": "dft", "known_error": "On 20 ferromagnetic metals in our tests, given their measured structures and orders, it had the measured easy direction for 16 and the anisotropy constant within a factor of two for 10, but another order can reverse its sign. r²SCAN has no unique form for spins that can tilt. On 60 random magnets with small cells, in the DFT code but with smearing, older PAW data and coarser k-meshes, the spin–orbit part in its multicollinear form, which we trust less, differed from the projected form's by a median of 21%, and had the other sign for 6."}, "notes": ["The anisotropy field is 2K/M, the magnetic hardness is √(K/μ₀M²), and the bound on the energy product is for a coercivity as large as that field.", "The anisotropy is for 0 K, and includes the dipolar energy. We haven't tested the orbital moments against measurements.", "The remaining notes are on the crystal's structure and ground state.", "r²SCAN can give a metal moments that are too large, or that the real one lacks, and can choose the wrong order."], "caution": "The crystal's structure or ground state is in some doubt; see the notes after the results.", "values": {"anisotropy_constant_MJ_per_m3": 0.97, "anisotropy_energy_meV_per_magnetic_atom": 0.22, "easy_axis": "c", "direction_is_clear_of_the_k_point_error": true, "anisotropy_field_T": 11, "magnetic_hardness_parameter": 5.02, "bound_on_the_energy_product_kJ_per_m3": 10, "spin_magnetisation_T": 0.22, "orbital_moments_μB": {"spins along c": {"Y": -0.003, "Ru": 0.051, "Al": 0.001}, "spins along a": {"Y": -0.008, "Ru": 0.051, "Al": -0.004}}}, "structure": {"cell": {"a": 5.43, "c": 12.693}, "sites": [["Y", "6c", 0, 0, 0.3756], ["Ru", "9d", 0.5, 0, 0.5], ["Al", "3a", 0, 0, 0]], "relaxed_in": "r²SCAN", "starting_structure": "a calculated one from the Alexandria database"}, "ground_state": {"method": "r²SCAN", "program": "dft", "energy_above_hull_meV_per_atom": 0, "magnetic_order": "ferromagnetic", "kind_of_order_is_decided_in_this_method": false}, "notes_on_the_results": {"notes": ["Spin–orbit coupling is added to the collinear state by second variation. In r²SCAN the spin moments within atomic spheres are Y −0.13, Ru 0.84 μB.", "The easy axis is c. Spins at right angles to it, along a, cost 0.219 meV per magnetic atom more, so K = 0.97 MJ/m³, to within about 0.03 from the k-points and how they are summed.", "In meV per magnetic atom, the energy along a less that along c is made of +0.223 from spin–orbit coupling in second variation with smearing, +0.001 from removing the smearing and −0.004 from the dipolar fields between the atoms (without a sample's shape). Half the change in each element's spin–orbit energy is Y −0.004, Ru +0.210, Al −0.001. That splits what two elements cause together equally between them, and would add up to the first part if second order were exact.", "Orbital moments are means over a site's atoms, projected on orthogonalised (Löwdin) atomic orbitals, in second variation, and positive where parallel to the atom's spin.", "The dipolar part is summed over the spin density of the run without spin–orbit coupling. It leaves out each atom's field on itself, taking an atom to be all the points that lie nearest to it.", "In its projected form, r²SCAN sees the spin density only along the direction that is being tested, so a tilt of the spins away from that direction has no exchange field. Symmetry lets the spins cant when they lie along some of these directions. The projected form leaves out the energy of that canting, which can exceed the whole anisotropy, and reverse its sign.", "The finest k-mesh has 2,744 points. The directions' energies are summed on it by tetrahedra, which have no smearing but converge more slowly with the k-mesh. The density, the spin and orbital moments and the elements' shares have a Gaussian smearing of 0.1 eV. The PAW data and the cutoff, of 495 eV, are the defaults of the DFT code.", "The remaining notes are on the crystal's structure and ground state.", "The magnetic order is undecided, since the lowest states are too close to rank with confidence.", "The ground state leaves out spin–orbit coupling, which is strong on Ru, and can change or remove the moments, and with them the order and any gap."]}, "run_times": {"this_property": ["r²SCAN single point (6 atoms, 7×7×7 k-mesh, spin-polarised): 14 s on 4 vCPUs (Intel Xeon).", "NumPy and SciPy, dipolar sum over the spin density: 4 s on 4 vCPUs (Intel Xeon).", "r²SCAN single point with force-theorem magnetic anisotropy, continued from the converged state (6 atoms, 7×7×7 k-mesh, 14×14×14 k-mesh for the non-self-consistent bands, spin-polarised): 1.9 min on 4 vCPUs (Intel Xeon).", "Together these used 9.0 vCPU-minutes."]}}